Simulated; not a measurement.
{"formula": "KIBrF", "space_group": "R3m", "property": "band gap", "method": {"name": "HSE06, without phonons or spin–orbit coupling, but for the values that name the coupling", "program": "dft", "known_error": "In our tests on 150 semiconductors to which it gave 1 to 4 eV, HSE06 missed the measured gap by 0.3 eV on average, and was up to about 1 eV too narrow in ionic ones."}, "notes": ["The change that spin–orbit coupling makes to the gap is from HSE06 made self-consistent with it.", "In our tests on 16 gaps under 4 eV, HSE06 with the coupling was 0.2 eV narrower than measured on average, and it can be 1 eV narrower in an ionic crystal.", "Coordinates of k are in the reciprocal axes of the conventional cell."], "values": {"band_gap_eV": 2.63, "gap_type": "indirect", "valence_top_at": "Γ", "conduction_bottom_at": "zone-boundary point k = (0, 0, 1.5)", "least_direct_gap_eV": 2.69, "least_direct_gap_at": "zone-boundary point k = (0, 0, 1.5)", "band_gap_with_spin_orbit_eV": 2.35, "least_direct_gap_with_spin_orbit_eV": 2.4}, "structure": {"cell": {"a": 4.471, "c": 22.267}, "sites": [["K", "3a", 0, 0, 0], ["I", "3a", 0, 0, 0.4565], ["Br", "3a", 0, 0, 0.5739], ["F", "3a", 0, 0, 0.3566]], "relaxed_in": "r²SCAN+rVV10", "starting_structure": "a calculated one from the Open Quantum Materials Database"}, "ground_state": {"method": "r²SCAN+rVV10", "program": "dft", "energy_above_hull_meV_per_atom": 59, "band_gap_eV": 1.77, "band_gap_with_spin_orbit_eV": 1.51, "magnetic_order": "none"}, "run_times": {"this_property": ["HSE06 single point with band energies, 2 runs (4 atoms): 11 s (32 k-points, bands at 1 k-point) and 15 s (75 k-points, bands at 3 k-points) on 16 vCPUs (Intel Xeon).", "HSE06+SOC single point with band energies (4 atoms, 32 k-points, bands at 1 k-point): 34 s on 16 vCPUs (Intel Xeon).", "Together these used 16 vCPU-minutes."]}}